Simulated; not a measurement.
{"formula": "ScVPt6", "space_group": "P4/mmm", "property": "orbital make-up of the electronic states", "method": {"name": "r²SCAN, with Löwdin's projections of the states", "program": "our DFT code", "known_error": "In our tests on 61 crystals, our DFT code and VASP agreed within 0.05 eV on a centre and 1 point on a share nine times in ten, but another choice of orbitals often changes a share by 10 to 60% of itself, and typically moves a centre by 0.1 eV, or by 0.3 for an early metal's d and 0.7 for a metal's p."}, "notes": ["Our DFT code projects the states on free atoms' orbitals, made orthogonal by Löwdin's method, and our own script averages over energy, so counts and shares are approximate.", "A shell's centre is the mean energy of the middle 80% of its filled states, over all its element's atoms, and its marks are the means around their 10% and 90% points. Its count includes its share of the bonds, so a formally empty shell has one too.", "Energies are from the Fermi level, and states are counted down to −12 eV, or −17 for Sc 3d and V 3d. A shell may have gaps between its marks, so its centre is a mean and needn't be a level. Weight in a distant band can pull a mark far out, and the centre too.", "Densities of states are of both spins, and are converged to about 5%, except beside narrow peaks and in dips. Those at the Fermi level are averaged over about 0.1 eV, so beside a steep edge they take in its tail.", "The rest of the states lies in shells that aren't named, such as most elements' outer s, or in no orbital, as between the atoms. Most metals' empty p shells aren't projected on, so their neighbours' counts and shares take in part of that weight.", "The d shell of Sc is wide enough to take in part of the neighbours' states, so its weight in the filled states and at the Fermi level can be too high.", "These states are calculated without spin–orbit coupling, which would split Pt 5d.", "The remaining notes are on the crystal's structure and ground state.", "r²SCAN can give a metal moments that are too large, or that the real one lacks, and can choose the wrong order."], "values": {"filled_shells": {"Sc 3d": {"electrons_per_atom": 1.8, "centre_eV": -3.33, "lower_mark_eV": -6.1, "upper_mark_eV": -0.9}, "V 3d": {"electrons_per_atom": 3.7, "centre_eV": -2.35, "lower_mark_eV": -5.7, "upper_mark_eV": -0.3}, "Pt 5d": {"electrons_per_atom": 8.9, "centre_eV": -3.68, "lower_mark_eV": -6.0, "upper_mark_eV": -1.2}}, "states_at_the_fermi_level_per_eV_per_atom": 0.58, "mean_states_per_eV_per_atom_in_ranges_from_the_fermi_level": {"−1.5 to 0 eV": 0.79, "−0.3 to 0 eV": 0.8, "0 to 0.3 eV": 0.52, "0 to 1.5 eV": 0.63}, "shares_at_the_fermi_level_percent": {"Pt 5d": 76, "V 3d": 16, "Sc 3d": 2, "the rest": 6}, "states_at_the_fermi_level_per_eV_per_atom_of_its_element": {"Sc 3d": 0.09, "V 3d": 0.76, "Pt 5d": 0.59}}, "structure": {"cell": {"a": 3.929, "c": 7.912}, "sites": [["Sc", "1a", 0, 0, 0], ["V", "1b", 0, 0, 0.5], ["Pt", "1c", 0.5, 0.5, 0], ["Pt", "1d", 0.5, 0.5, 0.5], ["Pt", "4i", 0, 0.5, 0.2577]], "relaxed_in": "r²SCAN", "starting_structure": "a calculated one from the Alexandria database"}, "ground_state": {"method": "r²SCAN", "program": "our DFT code", "energy_above_hull_meV_per_atom": 2, "magnetic_order": "antiferromagnetic"}, "notes_on_the_results": {"notes": ["Within 1.5 eV of the Fermi level the density of states, per eV and atom and averaged over about 0.1 eV, is highest (1.03) at the upper end of that range. Within 1.5 eV of the Fermi level it is lowest (0.33) at +1.00 eV."]}, "run_times": {"this_property": ["Our DFT code, r²SCAN single point with density of states (16 atoms, 243 k-points, 1,445-point k-mesh for the density of states, spin-polarised): 71 s on 16 vCPUs (AMD EPYC)."]}}